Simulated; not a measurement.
{"formula": "ScWRu2", "space_group": "P4/mmm", "property": "Bader charges", "method": {"name": "r²SCAN, with Bader's analysis of the density", "program": "our DFT code", "known_error": "In our tests on over 100 crystals, our DFT code's and VASP's mean charges of an element differed by 0.01 e in the median, and by about 0.3 e at most, in perchlorates, where our DFT code's match a calculation with all the electrons."}, "notes": ["A Bader charge is not an oxidation state: in a salt it's usually smaller, and in an alloy it also counts how the atoms share the space.", "Our own script averages the atoms' charges, and gives any maximum of the density on a bond between two like atoms of a non-metal or metalloid to those atoms.", "Electrons between the atoms, as in an electride, count as an atom's unless the density has a maximum there.", "The values leave out spin–orbit coupling."], "values": {"mean_charges_e": {"Sc": 1.5, "W": 0.69, "Ru": -1.1}, "mean_basin_volumes_Å3": {"Sc": 9.6, "W": 14.6, "Ru": 18.7}}, "structure": {"cell": {"a": 3.097, "c": 6.43}, "sites": [["Sc", "1a", 0, 0, 0], ["W", "1b", 0, 0, 0.5], ["Ru", "2h", 0.5, 0.5, 0.2589]], "relaxed_in": "r²SCAN", "starting_structure": "a calculated one from the Alexandria database"}, "ground_state": {"method": "r²SCAN", "program": "our DFT code", "energy_above_hull_meV_per_atom": 96, "magnetic_order": "none"}, "run_times": {"this_property": ["Our DFT code, r²SCAN single point with Bader charges (4 atoms, 3,388 k-points): 19 s on 4 vCPUs (AMD EPYC)."]}}